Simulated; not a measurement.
{"formula": "La3In2Ga2", "space_group": "C2/m", "property": "relaxed structure and formation energy", "method": {"name": "r²SCAN", "program": "dft", "known_error": "On alloys and other crystals with few anions or none in our tests, it missed measured formation enthalpies by 0.05 eV per atom and volumes by 1.5% on average. Its competing phases and elements may have used any of our builds. Put on one zero, their energies agreed within 0.13 meV per atom in nine of ten, but about one magnetic run in fifty ended in another state."}, "notes": ["The hull is built from a list of measured and predicted phases of these elements, in the same method. Most of those were relaxed by a learned potential and then loosely by DFT, which in a few left the potential's cell as it was.", "The states at the Fermi level are averaged over about 0.1 eV.", "A label such as La1 counts that element's sites, in the structure's order.", "The formation energy is relative to double hcp La, tetragonal In and α-Ga.", "Our list of phases has no other structure of this formula, so none was compared."], "caution": "Some of these results are doubtful; see the notes after them.", "values": {"formation_energy_eV_per_atom": -0.684, "energy_above_hull_meV_per_atom": 44, "cohesive_energy_eV_per_atom": 3.87, "band_gap_eV": 0.0, "states_at_fermi_level_per_eV_per_atom": 0.64, "unenhanced_sommerfeld_coefficient_mJ_per_K2_per_mol_of_atoms": 1.51, "density_g_per_cm3": 6.45, "volume_Å3_per_atom": 28.89, "magnetic_order": "ferromagnetic", "kind_of_order_is_decided_in_this_method": false, "net_moment_μB_per_formula_unit": 0.45, "dimensions_of_bonding": 3, "is_polar": false, "nearest_neighbours_Å": {"Ga–Ga": 2.54, "In–Ga": 2.75, "La–Ga": 3.16}, "neighbours": {"La1": "6 Ga (4 at 3.30 and 2 at 3.59 Å) and 4 In at 3.48 Å", "La2": "3 Ga (1 at 3.16 and 2 at 3.31 Å), 5 In (1 at 3.31, 2 at 3.39 and 2 at 3.47 Å) and 2 La at 4.08 Å", "In": "1 Ga at 2.75 Å, 1 In at 3.24 Å and 7 La at 3.31 to 3.48 Å", "Ga": "2 Ga at 2.54 Å, 1 In at 2.75 Å and 6 La at 3.16 to 3.59 Å"}, "lowest_mixture_of_other_formulas": [{"formula": "LaIn", "space_group": "I4/mmm", "share_of_atoms": 0.571, "formation_energy_eV_per_atom": -0.66, "structure_is_from": "our own calculations"}, {"formula": "LaGa2", "space_group": "P6/mmm", "share_of_atoms": 0.429, "formation_energy_eV_per_atom": -0.819, "structure_is_from": "the Materials Project"}], "energy_above_that_mixture_meV_per_atom": 44}, "structure": {"cell": {"a": 12.107, "b": 4.246, "c": 8.654, "beta": 114.59}, "sites": [["La", "2a", 0, 0, 0], ["La", "4i", 0.1926, 0, 0.6539], ["In", "4i", 0.4692, 0, 0.6653], ["Ga", "4i", 0.311, 0, 0.0555]], "relaxed_in": "r²SCAN", "before_relaxation": {"source": "a calculated one from the Alexandria database", "space_group": "C2/m", "cell": {"a": 12.151, "b": 4.225, "c": 8.648, "beta": 113.97}, "sites": [["La", "2a", 0, 0, 0], ["La", "4i", 0.1936, 0, 0.6547], ["In", "4i", 0.4677, 0, 0.6639], ["Ga", "4i", 0.3125, 0, 0.0556]]}}, "notes_on_the_results": {"notes": ["DFT reaches this structure both by itself and after a learned potential has taken the relaxation's first steps. No distortion of lower symmetry was looked for, except any that an order of spins or orbitals brings, so the crystal may be unstable against one.", "The magnetic order is undecided, since the lowest states are too close to rank with confidence. DFT often gives a metal weak moments that the real one lacks, so this one's may not be real."]}, "run_times": {"relaxation_and_ground_state": ["The learned potential PET-MAD, first guess at the structure, which DFT may not use (7 atoms): 15 s on 4 vCPUs (Intel Xeon).", "r²SCAN single point, 9 runs (7 atoms): from 10 s (189 k-points, light settings) to 34 s (189 k-points, spin-polarised, light settings) on 4 vCPUs (AMD EPYC), summing to 3.1 min.", "r²SCAN single point, 7 runs: from 13 s (7 atoms, 480 k-points) to 43 s (14 atoms, 96 k-points, spin-polarised, light settings) on 16 vCPUs (AMD EPYC), summing to 3.0 min.", "r²SCAN relaxation, 4 runs (7 atoms): from 8 s (100 k-points, 4 steps) to 26 s (225 k-points, spin-polarised, 4 steps) on 16 vCPUs (AMD EPYC), summing to 60 s.", "r²SCAN single point with band energies (7 atoms, 480 k-points, bands at 320 k-points, spin-polarised): 57 s on 16 vCPUs (AMD EPYC).", "Together these used 93 vCPU-minutes."]}}